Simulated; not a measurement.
{"subject": "a clean grain boundary", "material": "Au (fcc)", "boundary": "Σ19 (331)[1-10] symmetric tilt boundary", "method": "Plane-wave PAW DFT in our DFT code, at 0 K, without vibrations or spin–orbit coupling. The cell is a periodic bicrystal of 26 atoms, with two equivalent boundaries about 13 Å apart. r²SCAN relaxed its atoms (to 0.01 eV/Å, from a shaken start in place of the program's test for saddles) and its third vector, with the other two held at r²SCAN's bulk lattice. The boundary's energy is the bicrystal's excess over the perfect crystal, on the same k-points in the plane. The work of separation is the energy to part one boundary into two faces in the same repeat, so it has no plastic work and no larger reconstruction. The faces are as the cut leaves them, and may keep part of the boundary. r²SCAN relaxed the faces on a coarser mesh, and their energy is on the bicrystal's. The values in PBEsol and RPBE are single points on r²SCAN's structures, scaled evenly to each method's own bulk volume. The bicrystal's mesh has 190 k-points, a Gaussian smearing of 0.15 eV is extrapolated to none, and the smooth cutoff's middle is 450 eV in r²SCAN, 450 eV in PBEsol and 450 eV in RPBE. The search for lower electronic states was on for these energies.", "search": "Potentials only proposed the structures. 1,962 trials, many with annealing, varied the grains' slide and the boundary's number of atoms, in repeats of up to 4 coincidence cells. Most ran on the learned potential NEP89, and the learned potential PET-MAD ranked the best. The first two searches, which were independent, ended on the same energy. r²SCAN relaxed 5 candidates, and this is the lowest that ended soundly, or the simplest within 0.003 J/m² plus 0.7% of it. The cut is the weakest that the potential found among 10 flat and wavy ones, with the two weakest compared in r²SCAN.", "lab_check": "This sort missed its lab check, of clean boundaries in metals. The median of three of our higher-energy boundaries stood for a polycrystal. The energies were measured hot, and ours are at 0 K. Works of separation are unchecked.", "our_tests": "These are of samples from all our crystals. Of 62 boundaries searched again, about three times as long and from other seeds, 4 fell by 3 to 5% in energy and no other by over 1%. In 30, grains 1.7 times as thick changed the energy by 1.3% on average (at most 6.5%), and the excess volume by 0.03 Å (10% of its mean). Relaxing 13 again, with no symmetry and the program's own tolerances and test for saddles, left 12 within 0.5%, while one grain of the other transformed. On six, VASP's r²SCAN was within 3% of our DFT code's in the work of separation, and in the energy within 4%, or 0.003 J/m² for a twin of 0.02.", "geometry": {"relation": "The upper grain is the lower one turned by 180° about the boundary's normal.", "disorientation_deg": 26.5, "lower_grain's_directions": {"x": "[1-10]", "y": "[11-6]"}, "r²SCAN_lattice_constants_A": [4.124, 4.124, 4.124], "in_series": ["symmetric tilt about [1-10], at 153.5° (the tilt angle, which is 0° on (001))"]}, "boundary_energy_J_m2": {"r²SCAN": 0.322, "PBEsol": 0.448, "RPBE": 0.261}, "work_of_separation_J_m2": {"r²SCAN": 1.68, "PBEsol": 1.86, "RPBE": 0.96}, "agreement": "The methods agree on the sign of the boundary's energy, and span 58% of r²SCAN's value. The methods agree on the sign of the work of separation, and span 54% of r²SCAN's value.", "r²SCAN_form": {"about": "A bond joins atoms within 3.52 Å. An atom is disturbed if its nearest shells, of twelve or more atoms, lie, as a root mean square, over a tenth of the shortest bond from their places in either grain. A hole's radius is the distance from its middle to the nearest nucleus. Counts are for one boundary.", "excess_volume_A3_per_A2": 0.35, "repeat_in_coincidence_cells": 1, "repeat's_area_A2": 18.5, "the_boundary's_plane_is": "no mirror or glide plane", "disturbed_atoms_per_nm2": 32.4, "net_bonds_missing_per_nm2": 27.0, "bonds_cut_in_separation_per_nm2": 21.6, "shortest_distances_A": {"bicrystal": {"Au–Au": 2.75}, "bulk": {"Au–Au": 2.92}}, "roomiest_hole's_radius_A": {"bicrystal": 2.28, "bulk": 2.06}}, "r²SCAN_sites": {"about": "The 6 most disturbed of the boundary's unlike sites, and then the bulk's.", "columns": ["element", "height_over_the_boundary_A", "in_each_repeat", "bonds", "shortest_bond_A", "mean_bond_A", "voronoi_volume_A3", "bader_charge_e"], "rows": [["Au", 0.73, 1, 10, 2.82, 2.86, 18.3, -0.02], ["Au", -0.7, 1, 9, 2.75, 2.88, 19.5, -0.01], ["Au", -1.68, 1, 11, 2.82, 2.89, 18.0, -0.01], ["Au", 1.54, 1, 10, 2.75, 2.89, 18.9, -0.02], ["Au", -2.48, 1, 11, 2.84, 2.91, 18.7, 0.0], ["Au", 2.46, 1, 11, 2.85, 2.91, 18.2, 0.01], ["Au", "bulk", null, 12, 2.92, 2.92, 17.5, 0.0]]}, "r²SCAN_other_forms": [{"repeat_in_coincidence_cells": 2, "boundary_energy_J_m2": 0.331, "excess_volume_A3_per_A2": 0.34}, {"repeat_in_coincidence_cells": 1, "boundary_energy_J_m2": 0.375, "excess_volume_A3_per_A2": 0.38}], "r²SCAN_structure": {"about": "The relaxed bicrystal, in Cartesian Å. One boundary lies at z = 12.65, and the other at about 0.", "cell": [[2.916, 0.0, 0.0], [-1.458, 6.356, 0.0], [0.0, 0.0, 25.306]], "atoms": ["Au 0.73 3.13 0.73", "Au -0.73 5.44 1.54", "Au 2.19 1.35 2.46", "Au 0.73 3.70 3.50", "Au -0.73 6.05 4.40", "Au 2.19 2.02 5.35", "Au 0.73 4.37 6.30", "Au 0.73 0.36 7.25", "Au 2.19 2.68 8.19", "Au 0.73 5.05 9.12", "Au 0.73 1.01 10.17", "Au -0.73 3.32 10.97", "Au 0.73 5.68 11.96", "Au 0.73 3.22 13.38", "Au 2.19 0.92 14.19", "Au -0.73 5.01 15.11", "Au 0.73 2.66 16.15", "Au 2.19 0.31 17.05", "Au -0.73 4.34 18.01", "Au 0.73 1.98 18.96", "Au 0.73 6.00 19.90", "Au -0.73 3.68 20.84", "Au 0.73 1.30 21.78", "Au 0.73 5.34 22.82", "Au 2.19 3.04 23.62", "Au 0.73 0.68 24.61"]}, "run_times": ["search for the boundary's low forms, on the learned potential NEP89 (in LAMMPS) and the learned potential PET-MAD, 2 runs: 276 to 391 s each on 16 vCPUs (AMD EPYC, Intel Xeon).", "r²SCAN relaxation of the bulk, in our DFT code (1 atoms): 11 s on 16 vCPUs (AMD EPYC).", "r²SCAN relaxation of one form of the boundary, with single points of it and of the perfect crystal, in our DFT code, 4 runs (26 to 30 atoms): 118 to 166 s each on 8 vCPUs (AMD EPYC).", "r²SCAN relaxation of one form of the boundary, with single points of it and of the perfect crystal, in our DFT code (52 atoms): 178 s on 16 vCPUs (AMD EPYC).", "r²SCAN single points of the bicrystal and the perfect crystal, in our DFT code, 2 runs (26 atoms): 315 to 362 s each on 8 vCPUs (AMD EPYC).", "search for the weakest cut, on the learned potential PET-MAD (26 atoms): 35 s on 16 vCPUs (AMD EPYC).", "r²SCAN relaxation and single point of the cleaved cell, in our DFT code, 2 runs (26 atoms): 191 to 284 s each on 16 vCPUs (AMD EPYC).", "PBEsol relaxation of the bulk, in our DFT code (1 atoms): 11 s on 16 vCPUs (AMD EPYC).", "PBEsol single points of the bicrystal and the perfect crystal, in our DFT code (26 atoms): 132 s on 8 vCPUs (AMD EPYC).", "PBEsol single point of the cleaved cell, in our DFT code (26 atoms): 81 s on 16 vCPUs (AMD EPYC).", "RPBE relaxation of the bulk, in our DFT code (1 atoms): 11 s on 16 vCPUs (AMD EPYC).", "RPBE single points of the bicrystal and the perfect crystal, in our DFT code (26 atoms): 130 s on 8 vCPUs (AMD EPYC).", "RPBE single point of the cleaved cell, in our DFT code (26 atoms): 83 s on 16 vCPUs (AMD EPYC).", "r²SCAN single points of the bicrystal and the perfect crystal, in our DFT code (52 atoms): 509 s on 16 vCPUs (AMD EPYC)."]}